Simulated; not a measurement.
{"formula": "Mg2SiO4", "space_group": "P-3m1", "property": "point defect", "of": {"defect": "interstitial Si"}, "method": {"name": "HSE06 supercell at one k-point, with the atoms held where r²SCAN left them after a search in PBEsol, and corrected for its size", "program": "VASP 6.6.1, with our DFT code for the band gap and the permittivities, and pydefect 0.10.1 for the correction", "known_error": "This sort of defect wasn't checked systematically, but donors' levels deeper than 0.1 eV were 0.3 eV from measured ones on average, and anion vacancies' 0.5 eV."}, "notes": ["Charges from +4 to 0 were calculated, in a supercell of 84 atoms whose images lie 9.6 Å apart. There, at one mean-value k-point, away from Γ, VASP relaxed 19 defect structures with PBEsol, and then, with r²SCAN, the best at each charge that the defect held. A relaxation stops, often at its first step in the second functional, once it is predicted to gain under 4 meV more in the first or 8 meV in the second, and that gain is counted. One that runs out of steps may have up to 50 meV left. The size correction (after Kumagai and Oba) uses a static permittivity of 6.7 to 7.9 by axis.", "Each charge's spin was chosen at a k-point that splits degenerate levels, and in PBEsol unless another came close there, so a higher one may be the true one. Only its likeliest places were calculated, so a lower one may have been missed. Only the nearest neighbours are listed, so longer bonds may be left out.", "The remaining notes are on the crystal's structure and ground state.", "A real form can lie above another if it is made at high pressure or temperature. DFT can also misrank two forms, as r²SCAN puts rutile above anatase, and hcp Co above bcc.", "The gap in r²SCAN is typically 20 to 30% too narrow, by our tests."], "caution": "Some of these results are doubtful; see the notes after them.", "structure": {"cell": {"a": 5.939, "c": 4.777}, "sites": [["Mg", "1a", 0, 0, 0], ["Mg", "3f", 0.5, 0, 0.5], ["Si", "2d", "1/3", "2/3", 0.073], ["O", "2d", "1/3", "2/3", 0.735], ["O", "6i", 0.1884, 0.8116, 0.2232]], "relaxed_in": "r²SCAN", "starting_structure": "a calculated one from the Materials Project"}, "values": {"host_band_gap_eV": 6.67, "stable_charges": [4, 2, 1, 0], "further_charges_may_be_stable": true, "transition_levels": [{"charges": "+4/+2", "above_valence_band_eV": 3.1, "below_conduction_band_eV": 3.56}, {"charges": "+2/+1", "above_valence_band_eV": 4.7, "below_conduction_band_eV": 1.96}, {"charges": "+1/0", "above_valence_band_eV": 5.03, "below_conduction_band_eV": 1.64}]}, "ground_state": {"method": "r²SCAN", "program": "our DFT code", "energy_above_hull_meV_per_atom": 66, "magnetic_order": "none"}, "notes_on_the_results": {"notes": ["VASP then ran HSE06 on five of the defect's structures and on the perfect cell, with the atoms held. Those are the states that were stable in r²SCAN or might become so, and the hybrid hasn't tested any other charge. The valence-band top is the perfect cell's highest level, moved by r²SCAN's step from its k-point to the true top, and the gap of 6.7 eV is HSE06's by our DFT code.", "As the Fermi level rises through the gap, the defect's charge goes from +4 to +2, then +1, then 0. (+4/+2) lies 3.10 eV above the valence-band top and 3.56 eV below the conduction-band bottom. It takes more than one electron at once (negative U), and there the charge +3 lies 0.98 eV higher. (+2/+1) lies 4.70 eV above the valence-band top and 1.96 eV below the conduction-band bottom. (+1/0) lies 5.03 eV above the valence-band top and 1.64 eV below the conduction-band bottom. No negative state was found to be stable in the gap.", "Counting from the valence-band top, the study from r²SCAN's energies, in the same gap, has (+4/+2) at 3.12 eV; (+2/+1) at 4.65 eV; (+1/0) at 5.18 eV.", "At a charge of +2, it has 3 O at 1.59 to 1.70 Å, and one Mg atom has moved 1.2 Å away from it. At a charge of +1, with one unpaired electron and 56% of the atoms' spin on one Si, it has 3 O at 2.06 Å, and one Mg atom has moved 1.1 Å away from it. At a charge of 0, it has 3 O at 2.13 Å and 1 Mg at 2.37 Å, and one Mg atom has moved 1.0 Å away from it. At a charge of +4, it has 4 O at 1.64 to 1.67 Å, and 2 Mg atoms have moved 1.8 Å away from it.", "At a charge of +4 at least one starting structure didn't settle, or rearranged the whole cell, and is left out. No run was made at a negative charge, since the search stops where PBEsol shows no level of the defect's own for more electrons, so such a state isn't ruled out.", "HSE06 often makes so wide a gap too narrow, by a few tenths of an eV or, in the widest, by over 2 eV, so levels may lie further from one edge or both than is given, and one just inside the true gap may be missed.", "The remaining notes are on the crystal's structure and ground state.", "The crystal lies 66 meV per atom above another structure of this formula, a measured one (COD 9014297) in space group Pnma."]}, "run_times": {"this_property": ["Our DFT code, r²SCAN single point (14 atoms, 80 k-points): 6 s on 4 vCPUs (AMD EPYC).", "Our DFT code, HSE06 single point (14 atoms, 48 k-points): 13 s on 16 vCPUs (AMD EPYC).", "Our DFT code, r²SCAN single point with band energies (14 atoms, 150 k-points, bands at 4 k-points): 9 s on 4 vCPUs (AMD EPYC).", "Our DFT code, r²SCAN DFPT Γ-point phonons, permittivity and Born charges with their ground state (14 atoms, 80 k-points, further k-points of its own for the field's response): 19 s on 16 vCPUs (AMD EPYC).", "pydefect, finite-size charge corrections, 22 runs: 2 to 3 s each on 4 vCPUs, summing to 61 s.", "Its runs, timed or not, include those on the perfect crystal, and the semilocal search for the defect's structures."]}}